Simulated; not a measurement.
{"property": "core-level binding energies and their shifts (XPS)", "surface": "α-cristobalite SiO₂(101) with 4.9 single silanols per nm²", "species": "What this step leaves on the surface.", "step": "Co-reactant's ligand exchange, on α-cristobalite SiO₂(101) with 4.9 single silanols per nm²: first HfCp(NMe₂)₃ binds at O–H and loses NMe₂ as HNMe₂; and in this step H₂O₂ replaces the grafted group's NMe₂ with OOH, releasing HNMe₂", "equation": "O–Hf(C₅H₅)(NMe₂)₂* + H₂O₂ → O–Hf(C₅H₅)(NMe₂)(OOH)* + HNMe₂", "notation": "A star marks what is bound to the surface. The atoms before a grafted atom count the surface's hydrogens that its ligands have taken, and it may be bonded to more. Cp is cyclopentadienyl and NMe₂ is dimethylamido.", "molecules": ["HfCp(NMe₂)₃, (cyclopentadienyl)tris(dimethylamido)hafnium", "H₂O₂, hydrogen peroxide", "HNMe₂, dimethylamine"], "structure_from": "r²SCAN+rVV10 in our DFT code relaxed it, after a search with a learned potential. In that functional the step's energy is -0.96 eV, where a negative one is downhill. That doesn't show that the step occurs, and the product may have lower forms.", "series": ["Core levels after a step on α-cristobalite SiO₂(101) with 4.9 single silanols per nm²: first M(C₅H₅)(NMe₂)₃ binds at O–H and loses NMe₂ as HNMe₂; and in this step H₂O₂ replaces the grafted group's NMe₂ with OOH, releasing HNMe₂, changing the central atom M", "Core levels after a step on α-cristobalite SiO₂(101) with 4.9 single silanols per nm²: first a precursor of Hf binds at O–H and loses NMe₂ as HNMe₂; and in this step H₂O₂ replaces the grafted group's NMe₂ with OOH, releasing HNMe₂, changing the rest of the precursor", "Core levels after a step on α-cristobalite SiO₂(101) with 4.9 single silanols per nm²: first HfCp(NMe₂)₃ binds at O–H and loses NMe₂ as HNMe₂; and in this step HY replaces the grafted group's NMe₂ with Y, releasing HNMe₂, changing the molecule HY"], "slab": "The slab was cut from the bulk crystal, with two sheets of tetrahedra. Its lowest layers are held at the bulk's places, and their cut bonds are capped with H. Its top was annealed with the learned potential PET-MAD-S 1.6, and r²SCAN+rVV10 then chose among several forms. Here its cell has 66 O, 32 Si, 27 H, Hf, 7 C and N in all, on 1.63 nm², which makes 0.61 of the added species per nm².", "definition": "A binding energy is the energy that takes one electron out of that atom's core shell, with the other electrons relaxed and the nuclei held, as in the main line of an X-ray photoelectron spectrum (XPS). It counts from the clean face's vacuum level, with the substrate's own lines held where they are on the clean face, as spectra are aligned in practice. A measured spectrum counts from the sample's Fermi level, and so lies several eV lower, so it's the distances between the lines here, the substrate's included, that compare with one. A shift is this line less the other, so that a positive one is a higher binding energy. Its initial-state part is the change in the depth of the shell's Kohn–Sham level without a hole, and its final-state part is the rest, which is negative where the hole is better screened. Satellites, multiplets and vibrations are left out.", "method": "Plane-wave PAW DFT in VASP 6.6.1, in r²SCAN, HSE06 and PBEsol, all on that one structure, with a cutoff of 450 eV, real-space projectors, Gaussian smearing of 0.05 eV, the Γ point, and the Coulomb kernel cut off across the vacuum. The PAW files are O, Si_GW, H, Hf_sv_GW, C and N_GW. Each energy is the difference of two self-consistent total energies, with and without the hole (ΔSCF). The hole is spherical and has no spin, and the rest of the core is frozen. The runs have no spin. The electron leaves the slab. Our own classical correction turns the thin slab, with a hole in every cell, into a thick solid with one hole. It treats the hole as a charge in a layered dielectric (after Komsa and Pasquarello, Phys. Rev. Lett. 110, 095505, 2013), whose permittivity is the slab's own answer to a field in r²SCAN. With a hole the bands' fillings are held, with few or no empty bands, so VASP's warnings of too few bands and of their order are expected. The energy is minimised until a step gains under 3 meV, or for at most 16 steps (twice, if those still gain over 30), in PBEsol from the ground state's orbitals, and then in each other functional from the last one's. That aims at the state which grows out of the ground state, though where the hole pulls an empty level down, electrons can drift into it. Charges are Bader's, from critic2, and count the hole's own. They're only a rough guide to a shift, since a hole makes its atom's basin swell, and the border between two atoms of one element moves easily. So a species' gain of Bader electrons overstates what the hole draws from the slab, most of all where its atom is bonded to the surface. A bond here is a distance within about 0.4 Å of the sum of two covalent radii.", "scale": "The calculation gives only differences, so each functional is made to match one measured line of each element, which no shift depends on: Hf 4f7/2 at 14.2 eV from the Fermi level in hafnium (as given by the X-Ray Data Booklet), with HSE06 made to match r²SCAN on HfCl4 gas instead; O 1s at 539.9 eV in H2O gas (as given by Ozaki et al., 2016); N 1s at 405.52 eV in NH3 gas (as given by Jana and Herbert, 2023); C 1s at 290.84 eV in CH4 gas (as given by Wang and Chong, 2025); Si 2p3/2 at 107.1 eV in SiH4 gas (our estimate from the 107.3 eV that Ozaki et al., 2016 give for Si 2p, which we take for the doublet's centre). ", "known_errors": "Our lab check was on OH, water and small molecules on oxides, half of them on TiO₂. r²SCAN missed 14 measured shifts between two lines of one element in one sample by 0.30 eV on average, or 11% of their mean size (HSE06 by 0.31 eV and PBEsol by 0.29 eV), and by 1.1 at most, and had the right sign in 14 of the 14 of 0.2 eV or more. It missed 4 distances between lines of unlike elements by 0.34 eV on average, or 0.16% (HSE06 by 0.26 eV and PBEsol by 0.53 eV), and by 0.5 at most. That met our own marks. It had no case like this one, with such a species on this sort of substrate, so these values' errors may be larger. A transition metal's own line in a compound is less sure: r²SCAN missed 6 measured shifts of Ti, Cr, Fe and Co between gases by 0.45 eV on average, or 18% (HSE06 by 0.30 eV). The scale of Hf is set in a metallic crystal, and carries over to other materials less well. On such scales r²SCAN's binding energies of gases were off from measurements by -0.1 to +0.1 eV for Sn, -1.2 to -0.3 eV for Ti, -1.1 to -0.3 eV for Cr, +0.3 to +0.4 eV for Fe and +0.2 to +0.9 eV for Co (at most 0.3%), and no other element was tested. A distance between such a line and another element's has that error too, and shifts between like compounds should be surer. On the molecules by which we chose the PAW files, r²SCAN's shifts differed on average from those of all-electron PySCF, whose whole core relaxes, by 0.04 eV for Hf (2%; 3 molecules; 0.25 eV in the final-state part alone), 0.03 eV for O (2%; 8 molecules; 0.05 eV in the final-state part alone), 0.04 eV for N (1%; 8 molecules; 0.02 eV in the final-state part alone), 0.05 eV for C (1%; 10 molecules; 0.03 eV in the final-state part alone) and 0.18 eV for Si (7%; 6 molecules; 0.11 eV in the final-state part alone). In tests on a few insulators and semiconductors, a line moved by 0.03 eV on average and 0.16 at most with the holes twice as far apart, at the same coverage (21 holes, in PBEsol); by 0.03 eV on average and 0.10 at most with a thicker slab (9 holes, in PBEsol); by 0.01 eV on average and 0.08 at most with a finer k-mesh (15 holes, in PBEsol); by 0.03 eV on average and 0.13 at most with a cutoff of 600 eV and exact projectors (9 holes, in r²SCAN). Between our thin slabs of one compound, the distance of the substrate's own lines from each other varies by up to about 0.4 eV (0.7 in SrTiO₃). No shift of a surface species from a free molecule was checked against measurements, and such a one also has the error of the face's vacuum level. The lines are for this coverage, and include the field of the species in the other cells. In three PBEsol tests outside metals, a quarter of the coverage moved a line by 0.14 to 0.37 eV, or 14 to 27% of the species' change to the vacuum level. A line also depends on its structure: bonds 0.02 Å shorter moved one molecule's Hf 4f by 0.22 eV.", "substrate": {"about": "Its own lines are of a hole on one atom near the clean slab's middle, which is only 4 Å under its outermost atoms, moved by their initial-state shifts to the mean of that element's atoms there.", "binding_energy_eV": {"Si 2p3/2": {"r²SCAN": 108.64, "HSE06": 108.69, "PBEsol": 108.4}, "O 1s": {"r²SCAN": 537.97, "HSE06": 537.95, "PBEsol": 537.94}}, "electronic_permittivity_in_the_slab's_middle_in_r²SCAN": 2.2, "change_of_the_vacuum_level_from_the_clean_face's_in_r²SCAN_eV": -0.24}, "lines": [{"line": "Hf 4f7/2", "atom": "Hf1", "which_is": "Hf in C7H12HfNO2, bonded to 2 O, N and 5 C, and to O of the surface", "atoms_like_it_with_itself": 1, "bond_lengths_ang": {"O": [1.99, 2.23], "N": [2.08], "C": [2.49, 2.49, 2.52, 2.52, 2.55], "surface O": [1.99]}, "height_over_the_clean_face's_outermost_heavy_atom_ang": 1.6, "binding_energy_eV": {"r²SCAN": 21.42, "HSE06": 21.38, "PBEsol": 21.1}, "shifts": [{"from": "free HfCp(NMe2)3's Hf bonded to 3 N and 5 C", "eV": {"r²SCAN": 0.98, "HSE06": 1.0, "PBEsol": 0.93}, "initial-state_part_in_r²SCAN_eV": 1.24, "final-state_part_in_r²SCAN_eV": -0.26}], "in_r²SCAN": {"bader_charge_without_and_with_the_hole_e": [2.4, 2.41], "species'_gain_of_bader_electrons_with_the_hole": 0.2, "correction_for_the_hole's_images_already_included_eV": 2.25}}, {"line": "O 1s", "atom": "O2", "which_is": "O in C7H12HfNO2, bonded to H, O and Hf", "atoms_like_it_with_itself": 1, "bond_lengths_ang": {"H": [1.0], "O": [1.48], "Hf": [2.23]}, "hydrogen_bonds": ["donated to O, 1.62 Å from the H"], "height_over_the_clean_face's_outermost_heavy_atom_ang": 1.9, "doubt": "Its energy was slow to settle, probably as electrons drifted into a level that the hole pulls down. So every functional's value may include some or all of that transfer, and a measured line may be split, or lie higher. ", "binding_energy_eV": {"r²SCAN": 538.87, "HSE06": 538.96, "PBEsol": 538.9}, "shifts": [{"from": "the substrate's own line", "eV": {"r²SCAN": 0.89, "HSE06": 1.01, "PBEsol": 0.96}, "initial-state_part_in_r²SCAN_eV": 1.48, "final-state_part_in_r²SCAN_eV": -0.59}, {"from": "free H2O2's O bonded to H and O", "eV": {"r²SCAN": -2.01, "HSE06": -1.94, "PBEsol": -2.07}, "initial-state_part_in_r²SCAN_eV": 0.44, "final-state_part_in_r²SCAN_eV": -2.45}], "in_r²SCAN": {"bader_charge_without_and_with_the_hole_e": [-0.73, -0.48], "species'_gain_of_bader_electrons_with_the_hole": 0.11, "correction_for_the_hole's_images_already_included_eV": 2.24}}, {"line": "N 1s", "atom": "N3", "which_is": "N in C7H12HfNO2, bonded to 2 C and Hf", "atoms_like_it_with_itself": 1, "bond_lengths_ang": {"C": [1.46, 1.46], "Hf": [2.08]}, "hydrogen_bonds": ["accepted from O, 1.94 Å from the H"], "height_over_the_clean_face's_outermost_heavy_atom_ang": 2.3, "binding_energy_eV": {"r²SCAN": 403.22, "HSE06": 403.27, "PBEsol": 403.4}, "shifts": [{"from": "free HfCp(NMe2)3's N bonded to 2 C and Hf (the mean of 3 such atoms, at 402.88 eV in r²SCAN, which lie from 402.71 to 402.98)", "eV": {"r²SCAN": 0.34, "HSE06": 0.39, "PBEsol": 0.33}, "initial-state_part_in_r²SCAN_eV": 0.84, "final-state_part_in_r²SCAN_eV": -0.5}], "in_r²SCAN": {"bader_charge_without_and_with_the_hole_e": [-1.3, -1.2], "species'_gain_of_bader_electrons_with_the_hole": 0.14, "correction_for_the_hole's_images_already_included_eV": 2.28}}, {"line": "C 1s", "atom": "C4", "which_is": "C in C7H12HfNO2, bonded to H, 2 C and Hf", "atoms_like_it_with_itself": 5, "bond_lengths_ang": {"H": [1.08], "C": [1.41, 1.42], "Hf": [2.52]}, "height_over_the_clean_face's_outermost_heavy_atom_ang": 2.0, "binding_energy_eV": {"r²SCAN": 289.97, "HSE06": 290.07, "PBEsol": 290.01}, "shifts": [{"from": "free HfCp(NMe2)3's C bonded to H, 2 C and Hf", "eV": {"r²SCAN": 0.04, "HSE06": 0.04, "PBEsol": 0.03}, "initial-state_part_in_r²SCAN_eV": 0.53, "final-state_part_in_r²SCAN_eV": -0.49}], "in_r²SCAN": {"bader_charge_without_and_with_the_hole_e": [-0.12, -1.26], "species'_gain_of_bader_electrons_with_the_hole": 0.09, "range_of_the_like_atoms'_initial-state_shifts_from_this_one_eV": [-0.01, 0.07], "correction_for_the_hole's_images_already_included_eV": 2.26}}, {"line": "O 1s", "atom": "O5", "which_is": "O in C7H12HfNO2, bonded to O and Hf", "atoms_like_it_with_itself": 1, "bond_lengths_ang": {"O": [1.48], "Hf": [1.99]}, "height_over_the_clean_face's_outermost_heavy_atom_ang": 2.4, "doubt": "Its energy was slow to settle, probably as electrons drifted into a level that the hole pulls down. So every functional's value may include some or all of that transfer, and a measured line may be split, or lie higher. ", "binding_energy_eV": {"r²SCAN": 537.85, "HSE06": 538.05, "PBEsol": 537.86}, "shifts": [{"from": "the substrate's own line", "eV": {"r²SCAN": -0.12, "HSE06": 0.09, "PBEsol": -0.09}, "initial-state_part_in_r²SCAN_eV": 0.66, "final-state_part_in_r²SCAN_eV": -0.78}, {"from": "free H2O2's O bonded to H and O", "eV": {"r²SCAN": -3.02, "HSE06": -2.85, "PBEsol": -3.11}, "initial-state_part_in_r²SCAN_eV": -0.38, "final-state_part_in_r²SCAN_eV": -2.64}], "in_r²SCAN": {"bader_charge_without_and_with_the_hole_e": [-0.57, -0.31], "species'_gain_of_bader_electrons_with_the_hole": 0.12, "correction_for_the_hole's_images_already_included_eV": 2.26}}, {"line": "C 1s", "atom": "C6", "which_is": "C in C7H12HfNO2, bonded to 3 H and N", "atoms_like_it_with_itself": 2, "bond_lengths_ang": {"H": [1.09, 1.1, 1.1], "N": [1.46]}, "height_over_the_clean_face's_outermost_heavy_atom_ang": 3.3, "binding_energy_eV": {"r²SCAN": 290.75, "HSE06": 290.77, "PBEsol": 290.73}, "shifts": [{"from": "free HfCp(NMe2)3's C bonded to 3 H and N", "eV": {"r²SCAN": 0.0, "HSE06": 0.01, "PBEsol": 0.0}, "initial-state_part_in_r²SCAN_eV": 0.38, "final-state_part_in_r²SCAN_eV": -0.38}], "in_r²SCAN": {"bader_charge_without_and_with_the_hole_e": [0.29, -0.77], "species'_gain_of_bader_electrons_with_the_hole": 0.1, "range_of_the_like_atoms'_initial-state_shifts_from_this_one_eV": [0.0, 0.2], "correction_for_the_hole's_images_already_included_eV": 2.35}}, {"line": "O 1s", "atom": "O7", "which_is": "surface O bonded to Si, and to Hf of the species", "atoms_like_it_with_itself": 1, "bond_lengths_ang": {"Si": [1.59], "species Hf": [1.99]}, "height_over_the_clean_face's_outermost_heavy_atom_ang": -0.3, "binding_energy_eV": {"r²SCAN": 536.43, "HSE06": 536.41, "PBEsol": 536.46}, "shifts": [{"from": "the substrate's own line", "eV": {"r²SCAN": -1.54, "HSE06": -1.54, "PBEsol": -1.48}, "initial-state_part_in_r²SCAN_eV": -0.85, "final-state_part_in_r²SCAN_eV": -0.69}], "in_r²SCAN": {"bader_charge_without_and_with_the_hole_e": [-1.49, -0.85], "correction_for_the_hole's_images_already_included_eV": 2.11}}], "agreement_of_the_functionals": {"shifts_whose_sign_they_agree_on": 6, "shifts_whose_sign_they_disagree_on": 0, "other_shifts_within_0.1_eV_of_zero_in_one_or_more": 3, "their_mean_span": "0.10 eV, or 11% of the shifts' mean size"}, "clean_face's_top_atoms'_binding_energies_in_r²SCAN_eV": ["O bonded to H and Si, 0.3 Å deep: 538.52", "O bonded to 2 Si, 1.3 Å deep: 538.13", "O bonded to 2 Si, 1.9 Å deep: 538.04", "O bonded to 2 Si, 2.9 Å deep: 537.98"], "structure": {"about": "In Å, with z along the outward normal. The atoms with lines are numbered, and the rest of the species and the slab's nearest atoms follow.", "cell_ang": [[12.857, 0.0, 0.0], [-2.052, 12.692, 0.0], [0.0, 0.0, 23.0]], "atoms": ["Hf1 0.00 0.00 0.00", "O2 2.03 0.89 0.22", "N3 -0.64 1.88 0.61", "C4 -0.47 -2.45 0.34", "O5 1.78 -0.47 0.75", "C6 0.07 2.68 1.61", "O7 0.13 0.13 -1.98", "C -0.65 -1.81 1.59", "C -1.77 -0.95 1.48", "C -2.28 -1.07 0.16", "C -1.48 -2.00 -0.53", "H 0.32 -3.15 0.10", "H -0.03 -1.93 2.46", "H -2.17 -0.31 2.26", "H -3.14 -0.56 -0.25", "H -1.61 -2.31 -1.56", "C -2.05 2.24 0.64", "H -2.61 1.72 -0.14", "H -2.52 2.01 1.61", "H -2.18 3.32 0.47", "H -0.37 2.54 2.61", "H 1.12 2.42 1.66", "H -0.01 3.75 1.38", "H 2.67 0.70 -0.52", "Si 0.01 -0.56 -3.41", "O 3.75 0.25 -1.64", "H -0.17 2.92 -0.96", "H 3.75 -0.72 -1.66", "H -2.51 3.44 -1.72", "O -1.51 -0.98 -3.81", "O 0.62 0.45 -4.53", "O 0.83 -1.95 -3.46", "O -3.43 3.39 -2.03", "O -0.39 3.70 -1.53", "O -0.28 -4.34 -2.96", "Si 3.91 1.02 -3.08", "O -4.00 -1.11 -2.95", "O -2.86 -4.43 -3.40", "O 2.58 1.88 -3.39", "Si 1.38 1.88 -4.48", "Si -1.56 -5.33 -3.04", "Si -2.97 -0.32 -3.93", "O -2.83 1.23 -3.49", "H -1.61 -6.96 -1.52", "Si 0.74 -3.50 -3.90", "O -5.60 -2.79 -1.58", "O 0.36 3.05 -4.05", "Si -3.63 2.64 -3.46"]}, "run_times": ["the ground state of a slab in VASP, in PBEsol and then r²SCAN and then HSE06, with its answer to a field (134 atoms): 2,200 s on 16 vCPUs (AMD EPYC).", "a core hole of a slab in VASP, in PBEsol and then r²SCAN and then HSE06, 7 runs (134 atoms): 870 to 1,756 s each on 16 vCPUs (AMD EPYC, Intel Xeon)."]}